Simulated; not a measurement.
{"formula": "Pr2O2Se", "space_group": "P-3m1", "property": "infrared spectrum", "method": {"name": "r²SCAN, from the harmonic vibrations at Γ and the Born charges", "program": "our DFT code", "known_error": "In our tests of r²SCAN on 200 measured infrared and Raman lines of 41 crystals, half of the frequencies were within 1.6% and nine in ten within 7%, soft ones worst, but no intensity was compared with a measurement; none of those tests used our PAW files with 4f in the core."}, "notes": ["By symmetry, the optical modes are 2A1g + 2Eg, seen in Raman spectra alone; and 2A2u + 2Eu, seen in infrared spectra alone.", "Only a few kinds of bond are examined in naming a mode's motion, so it may also stretch others.", "The lines are at their harmonic, transverse frequencies. Stability away from Γ wasn't calculated. Intensities are areas, averaged over directions and for a mole of the formula as it's written. A relative one has the largest as 100, and is null where symmetry forbids the line. Brackets give the direction of the field that is absorbed. Only the main shares of the kinetic energy are given.", "The remaining notes are on the crystal's structure and ground state.", "Pr is calculated as trivalent, with its 4f electrons held in the core, so their moment and levels are left out. Its PAW file is pslibrary's, regenerated with an added f projector that was set by agreement with VASP.", "Pr's filled 4f level can really lie above the anions' bands, and narrow the gap greatly.", "The gap in r²SCAN is usually too narrow, unless a real 4f level lies inside it."], "caution": "The crystal's structure or ground state is in some doubt; see the notes after the results.", "structure": {"cell": {"a": 4.047, "c": 7.104}, "sites": [["Pr", "2d", "1/3", "2/3", 0.288], ["O", "2d", "1/3", "2/3", 0.6256], ["Se", "1a", 0, 0, 0]], "relaxed_in": "r²SCAN", "starting_structure": "a measured one from the Crystallography Open Database"}, "values": {"infrared_active_lines": 4, "strongest_line_cm-1": 327, "its_intensity_km_per_mol": 2154, "total_intensity_km_per_mol": 3776, "highest_polar_longitudinal_frequency_cm-1": 527, "lines": [{"frequency_cm-1": 106, "symmetry": "Eg", "relative_intensity": null, "raman_active": true, "kinetic_energy": "Pr 98%"}, {"frequency_cm-1": 132, "symmetry": "Eu (⊥ c)", "relative_intensity": 11, "raman_active": false, "kinetic_energy": "Se 79%, Pr 20%"}, {"frequency_cm-1": 168, "symmetry": "A2u (∥ c)", "relative_intensity": 14, "raman_active": false, "kinetic_energy": "Se 76%, Pr 24%"}, {"frequency_cm-1": 201, "symmetry": "A1g", "relative_intensity": null, "raman_active": true, "kinetic_energy": "Pr 99%"}, {"frequency_cm-1": 327, "symmetry": "Eu (⊥ c)", "relative_intensity": 100, "raman_active": false, "kinetic_energy": "O 91%", "motion": "stretches Pr–O"}, {"frequency_cm-1": 384, "symmetry": "Eg", "relative_intensity": null, "raman_active": true, "kinetic_energy": "O 98%", "motion": "stretches Pr–O"}, {"frequency_cm-1": 401, "symmetry": "A2u (∥ c)", "relative_intensity": 50, "raman_active": false, "kinetic_energy": "O 91%", "motion": "stretches Pr–O"}, {"frequency_cm-1": 416, "symmetry": "A1g", "relative_intensity": null, "raman_active": true, "kinetic_energy": "O 99%", "motion": "stretches Pr–O"}]}, "ground_state": {"method": "r²SCAN", "program": "our DFT code", "energy_above_hull_meV_per_atom": 0, "magnetic_order_without_4f_moments": "none"}, "notes_on_the_results": {"notes": ["The Born charges, as means over directions and each element's atoms, are 3.96 for Pr, −2.83 for O and −2.26 for Se.", "The remaining notes are on the crystal's structure and ground state.", "Learned potentials relaxed some other structures of this formula and put them higher, and DFT didn't calculate them, so one may still be lower."]}, "run_times": {"this_property": ["Our DFT code, r²SCAN DFPT Γ-point phonons, permittivity and Born charges with their ground state (5 atoms, 144 k-points, 144-point k-mesh for the field's response in a reduced basis, 600-point k-mesh for the sum of the electric susceptibility): 3.6 min on 4 vCPUs (Intel Xeon)."]}}